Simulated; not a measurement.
{"formula": "LuNi2B2C", "space_group": "I4/mmm", "property": "sound speeds, the Debye temperature, and rough estimates of the thermal conductivity", "method": {"name": "Christoffel's equation for sound, starting from the crystal as relaxed in r²SCAN", "program": "VASP 6.6.1", "run_in": "r²SCAN", "by_quantity": ["Debye temperature, longitudinal speed of sound, transverse speed of sound: r²SCAN, from the elastic constants"], "in_general": "The elastic constants, from strained cells in the ground state's own method, give the speeds and the Debye temperature. Cahill's model gives the conductivity of a glass, and Slack's formula a rough one for the crystal, with no scattering calculated and the anharmonicity guessed from Poisson's ratio. In our test on 51 measured crystals, with r²SCAN's elastic constants, Slack's was typically off by a factor of 2.6, either way. The ground state's own program gives the stresses. Our own scripts fit the elastic constants to them, and apply the published formulas."}, "structure": {"cell": {"a": 3.446, "c": 10.537}, "sites": [["Lu", "2a", 0, 0, 0], ["Ni", "4d", 0, 0.5, 0.25], ["B", "4e", 0, 0, 0.3589], ["C", "2b", 0, 0, 0.5]], "relaxed_in": "r²SCAN", "starting_structure": "a calculated one from the Materials Project"}, "values": {"longitudinal_sound_speed_of_a_polycrystal_in_km/s": 6.04, "shear_sound_speed_of_a_polycrystal_in_km/s": 3.11, "Debye_mean_of_the_sound_speeds_in_km/s": 3.44, "highest_sound_speed_in_any_direction_in_km/s": 6.76, "lowest_sound_speed_in_any_direction_in_km/s": 2.67, "acoustic_impedance_of_a_polycrystal_in_MRayl": 52.2, "Debye_temperature_from_the_elastic_constants_in_K": 469, "least_lattice_thermal_conductivity_at_300_K_by_Cahill's_model_in_W/(m_K)": 1.2, "lattice_thermal_conductivity_at_300_K_by_Slack's_formula_in_W/(m_K)": null}, "notes_on_the_results": {"notes": ["Sound, from the elastic constants by VASP's r²SCAN: in a polycrystal 6.04 km/s lengthwise and 3.11 in shear, from a bulk modulus of 204 GPa, a shear modulus of 83.9 GPa and a density of 8.65 g/cm³. Its acoustic impedance is 52.2 MRayl.", "The three waves' speeds in km/s are 5.95, 4.24 and 2.67 along a; 6.21, 2.67 and 2.67 along c. Over all directions they range from 2.67 to 6.76.", "Debye temperature: 469 K, from a mean speed of 3.44 km/s, which is over the single crystal's directions and weights the slowest waves most.", "Cahill's model gives 1.20 W/(m K) at 300 K for the conductivity that its lattice would have as a glass, which is roughly the least that it could have.", "In r²SCAN it is a metal, whose electrons carry and scatter heat, so Slack's estimate is left out."]}, "run_times": {"this_calculation": ["The learned potential PET-OMat, finite-difference Hessian to precondition DFT's relaxation, 4 runs (6 atoms): 8 s each on 4 vCPUs (Intel Xeon), summing to 32 s.", "VASP, r²SCAN relaxation in a fixed cell for the elastic constants, 4 runs (6 atoms, 20×20×20 k-mesh, 3 steps): 27 to 72 min each on 32 vCPUs, summing to 3.1 h.", "Together these used 99 vCPU-hours."]}}